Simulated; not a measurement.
{"formula": "Na2BaSr2Sn2", "space_group": "R-3m", "property": "spin–orbit splittings at the band edges", "method": {"name": "r²SCAN with spin–orbit coupling", "program": "dft", "known_error": "In our tests on 11 semiconductors with no atom heavier than tellurium, r²SCAN's split-off energies were typically 5% under the measured ones (in Carrier and Wei, arXiv:cond-mat/0403409), while its gaps are usually too narrow, and its spin splittings have had only one test against measurement (Sakano et al., arXiv:1205.3005)."}, "notes": ["The bands, and so the gap, were made self-consistent with spin–orbit coupling, with no atom moved.", "The crystal has an inversion, which with time reversal keeps every level twofold, so no band's spins are split.", "Coordinates of k are in the reciprocal axes of the conventional cell.", "The remaining notes are on the crystal's structure and ground state.", "With spin–orbit coupling a gap in r²SCAN is usually too narrow, so it needn't be nearer the real one than the gap without."], "structure": {"cell": {"a": 5.49, "c": 29.542}, "sites": [["Na", "6c", 0, 0, 0.401], ["Ba", "3a", 0, 0, 0], ["Sr", "6c", 0, 0, 0.1303], ["Sn", "6c", 0, 0, 0.2515]], "relaxed_in": "r²SCAN", "starting_structure": "a calculated one from the Alexandria database"}, "values": {"r²SCAN_gap_without_the_coupling_eV": 0.55, "r²SCAN_gap_with_the_coupling_eV": 0.44, "valence_top_at": "zone-boundary point k = (0, 0, 1.5)", "conduction_bottom_at": "zone-boundary point k = (0, 0.5, 1)", "valence_spin_splitting_meV": 0, "valence_spin_splitting_coefficient_α_eV_Å": 0, "conduction_spin_splitting_meV": 0, "conduction_spin_splitting_coefficient_α_eV_Å": 0}, "ground_state": {"method": "r²SCAN", "program": "dft", "energy_above_hull_meV_per_atom": 44, "magnetic_order": "none"}, "notes_on_the_results": {"notes": ["Without the coupling, neither edge is a threefold level that lies clear of the other bands, so no split-off energy is given.", "The remaining notes are on the crystal's structure and ground state.", "At its size, the gap in r²SCAN is typically 20 to 40% too narrow, by our tests, and can be under half the real one."]}, "run_times": {"this_property": ["r²SCAN+SOC single point with band energies (7 atoms, 64 k-points, with a search for the band edges over many further k-points): 10 s on 16 vCPUs (Intel Xeon)."]}}